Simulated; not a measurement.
{"formula": "MnAu6Al2", "space_group": "C2/m", "property": "plasma frequency and Fermi velocity", "method": {"name": "r²SCAN", "program": "The DFT code and BoltzTraP2 26.3.1", "known_error": "In our tests on 28 metals, its plasma frequencies missed the measured ones by 13% in the median and were mostly too high, most of all in the magnets Fe and FeSn, at 1.7 and 2.6 times the measured."}, "notes": ["BoltzTraP2 interpolated the bands from 1411 irreducible k-points. The sums over the Fermi surface are at 300 K, without spin–orbit coupling. The plasma frequency is Drude's, unscreened. All electrons are taken to have one mean free path λ, which isn't calculated. Correlations that make electrons heavier are left out.", "These are the figures of the magnetic order that is given, and can change much with that order.", "The remaining notes are on the crystal's structure and ground state.", "r²SCAN can give a metal moments that are too large, or that the real one lacks, and can choose the wrong order."], "values": {"plasma_frequency_eV": 4.63, "rms_fermi_velocity_1e5_m_per_s": 7.47, "resistivity_times_mean_free_path_1e-16_ohm_m2": 18.4, "lowest_plasma_frequency_eV": 2.89, "highest_plasma_frequency_eV": 5.91, "resistivity_times_mean_free_path_along_best_axis_1e-16_ohm_m2": 11.7, "resistivity_times_mean_free_path_along_worst_axis_1e-16_ohm_m2": 43.1}, "structure": {"cell": {"a": 8.982, "b": 4.721, "c": 8.316, "beta": 122.32}, "sites": [["Mn", "2a", 0, 0, 0], ["Au", "4i", 0.0354, 0, 0.3552], ["Au", "4i", 0.331, 0, 0.3244], ["Au", "4i", 0.3255, 0, 0.9709], ["Al", "4i", 0.3556, 0, 0.6781]], "relaxed_in": "r²SCAN", "starting_structure": "a calculated one from the Open Quantum Materials Database"}, "ground_state": {"method": "r²SCAN", "program": "dft", "energy_above_hull_meV_per_atom": 4, "magnetic_order": "antiferromagnetic"}, "notes_on_the_results": {"notes": ["The plasma frequency is 5.91 eV along b, 4.58 along a and 2.89 normal to the ab plane, with a root mean square of 4.63. On their own k-mesh, these sums have 0.24 states per eV and atom at the Fermi level.", "The resistivity times λ is 11.7 × 10⁻¹⁶ Ω m² along b, 18.6 along a and 43.1 normal to the ab plane, with a harmonic mean of 18.4."]}, "run_times": {"this_property": ["r²SCAN single point with band energies, 15 runs (18 atoms, 324 k-points, spin-polarised): from 34 s (bands at 73 k-points) to 92 s (bands at 254 k-points) on 16 vCPUs (AMD EPYC), summing to 16 min.", "BoltzTraP2, band interpolation and Boltzmann transport, 4 runs (18 atoms): from 17 s (20 bands, 507 irreducible k-points) to 22 s (22 bands, 1,411 irreducible k-points) on 4 vCPUs (AMD EPYC), summing to 75 s.", "Together these used 4.3 vCPU-hours."]}}